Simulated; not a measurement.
{"formula": "La2RhCu3", "space_group": "Pmm2", "property": "optical response and colour of a metal", "method": {"name": "r²SCAN", "program": "dft", "known_error": "In our tests on 21 metals, its reflectance near 633 nm missed the measured one by 4 percentage points in the median, but by 19 to 28 in copper, TiN and AuAl₂, and in an earlier test by 38 in VN."}, "notes": ["The spectrum is that of independent particles, without local fields or spin–orbit coupling. The free electrons' damping isn't calculated, but taken as 0.1 eV. The transitions between bands are smeared by 0.1 eV, and their lifetimes, which would smooth peaks and dips, are left out.", "A reflectance is a flat surface's at normal incidence, and the colour is that of its mirror reflection in daylight. They and ε are means over polarisations. The film is free-standing and has that mean ε, and the sunlight is AM1.5G. The sphere is far smaller than the wavelength, and a value for a range is a mean over photon energy.", "r²SCAN puts the filled d bands of Cu too high, so any transitions from them begin too low, in a true metal by some tenths of an eV. r²SCAN misplaces the f levels of La, so the transitions from or to them are unreliable.", "The lowest plasmon is taken as the first energy at which ε₁ rises through zero with an ε₂ under 2, or under 5 if that zero is sharp. The strongest peak of energy loss can lie far higher. Over 8 eV ε₁ often grazes zero, so the plasmon can be many eV wide, and another zero could have counted. Its energy hasn't been tested against measurement."], "values": {"unscreened_plasma_energy_of_free_electrons_eV": 3.38, "least_unscreened_plasma_energy_over_polarisations_eV": 2.96, "polarisation_of_plasmon_and_onset": "along b", "lowest_plasmon_eV": 11.02, "interband_onset_eV": null, "reflectance_percent": {"450 nm": 52, "550 nm": 56, "633 nm": 57, "650 nm": 57}, "permittivity_at_633_nm": {"ε1": -2.8, "ε2": 22}, "interband_ε2": {"0.5 eV": 70, "0.75 eV": 46, "1 eV": 33, "1.25 eV": 27, "1.5 eV": 22, "2 eV": 21, "3 eV": 12, "5 eV": 5.1}, "plasmonic_quality_−ε1/ε2_at_633_nm": 0.13, "colour_CIELAB": {"L*": 79, "a*": 0, "b*": 3, "C*": 3}, "sunlight_absorbed_by_an_opaque_piece_percent": 41, "daylight_through_a_10_nm_film_percent": 24, "width_of_hyperbolic_range_eV": 0.0, "absorption_of_a_small_sphere_in_water_um2_per_um3": {"400 to 700 nm": 17, "700 to 1350 nm": 5.6}, "mean_interband_ε2_from_800_to_2500_nm": 37}, "structure": {"cell": {"a": 3.954, "b": 4.25, "c": 7.456}, "sites": [["La", "1a", 0, 0, 0], ["La", "1b", 0, 0.5, 0.4721], ["Rh", "1c", 0.5, 0, 0.323], ["Cu", "1c", 0.5, 0, 0.6595], ["Cu", "1d", 0.5, 0.5, 0.1426], ["Cu", "1d", 0.5, 0.5, 0.8178]], "relaxed_in": "r²SCAN", "starting_structure": "a calculated one from the Alexandria database"}, "ground_state": {"method": "r²SCAN", "program": "dft", "energy_above_hull_meV_per_atom": 41, "magnetic_order": "none"}, "notes_on_the_results": {"notes": ["The free electrons' plasma energy is 3.38 eV (3.3 along a, 3.8 along b and 3.0 along c). The plasmon is given for light polarised along b, where the crystal conducts best. With the transitions between bands, the lowest plasmon lies at 11.02 eV, where that polarisation's ε₁ rises through zero and ε₂, with the free electrons' part, is 1.0.", "For light polarised along b, the ε₂ of the transitions between bands is already over 1 at 0.3 eV, the lowest energy that is looked at, so no onset is given. A clear window, in which it stays under 1 just above the plasmon, is looked for only where the plasmon lies under 5 eV.", "At 633 nm, by axis, ε is 0.22 + 21i along a, −4.4 + 20i along b and −4.3 + 23i along c. Depending on the polarisation, it reflects 54% along a, 58% along b and 60% along c, a contrast of 5 points by the unrounded values.", "The absorption of a small sphere of it in water has no strong, clear peak between 0.5 and 5 eV, but rises to 107 μm² per μm³ by 5 eV. The sphere's plasmon needs ε₁ near −3.5 and a small ε₂.", "From 1.17 eV to 1.97 eV, ε₁ is negative for one polarisation and positive for another, and that is the widest of several such stretches. But to count as hyperbolic it has to be larger in size than ε₂ in both, and no such range is 0.05 eV wide. Within that stretch it comes nearest at 1.47 eV, where ε is 4.6 + 18i along a, −5.7 + 26i along b and −6.4 + 25i along c."]}, "run_times": {"this_property": ["r²SCAN single point with independent-particle optics (6 atoms, 448 k-points, 224-point k-mesh for the optics, 117 bands, k·p interpolation between the k-points): 84 s on 4 vCPUs (AMD EPYC)."]}}